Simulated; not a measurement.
{"formula": "ZrSnSe3", "space_group": "Pnma", "property": "band gap under pressure", "method": {"name": "r²SCAN+rVV10, from cells of slightly less and more volume with the shape and atoms relaxed, at 0 K", "program": "dft", "known_error": "In our tests of r²SCAN on nine mostly stiff crystals without moments, the gap's dE/d ln V was on average 1.0 eV from the measured one and its dE/dP 7 meV per GPa, though a soft crystal's error per GPa can be many times that."}, "notes": ["Its molecules, chains or layers are only weakly bound to one another, so the modulus, and any slope per GPa, is rough.", "The slopes leave out spin–orbit coupling, which can change them."], "caution": "The crystal's structure or ground state is in some doubt; see the notes after the results.", "structure": {"cell": {"a": 9.707, "b": 3.859, "c": 14.479}, "sites": [["Zr", "4c", 0.159, 0.25, 0.049], ["Sn", "4c", 0.0509, 0.25, 0.6657], ["Se", "4c", 0.0148, 0.25, 0.8898], ["Se", "4c", 0.1705, 0.25, 0.4885], ["Se", "4c", 0.2673, 0.25, 0.2187]], "relaxed_in": "r²SCAN+rVV10", "starting_structure": "a calculated one from the Alexandria database"}, "values": {"gap_slope_with_pressure_meV_per_GPa": -73.7, "gap_slope_with_log_volume_eV": 1.95, "least_direct_gap_slope_with_log_volume_eV": 2.05, "hydrostatic_bulk_modulus_GPa": 26.5}, "ground_state": {"method": "r²SCAN+rVV10", "program": "dft", "energy_above_hull_meV_per_atom": 0, "band_gap_eV": 0.88, "band_gap_with_spin_orbit_eV": 0.85, "magnetic_order": "none"}, "notes_on_the_results": {"notes": ["With 2% less and more volume (steps of 0.02 in ln V), and the shape and atoms relaxed, the pressure changes by +0.58 and −0.48 GPa, which is a bulk modulus of 26.5 GPa. Each 1% of volume changes a by 0.41%, b by 0.13% and c by 0.46%.", "The r²SCAN+rVV10 gap changes by −41 meV when squeezed and by +37 meV when stretched, so dE/d ln V is 1.95 eV and dE/dP is −73.7 meV per GPa.", "The least direct gap changes by −43 meV when squeezed and by +39 meV when stretched, so its dE/d ln V is 2.05 eV and its dE/dP is −77.2 meV per GPa.", "The remaining notes are on the crystal's structure and ground state.", "At its size, the gap in r²SCAN+rVV10 is typically 20 to 40% too narrow, by our tests, and can be under half the real one."]}, "run_times": {"this_property": ["r²SCAN+rVV10 relaxation in a fixed cell, 6 runs (20 atoms, 72 k-points): from 27 s (1 step) to 95 s (5 steps) on 16 vCPUs (Intel Xeon), summing to 5.6 min.", "r²SCAN+rVV10 single point with band energies, 3 runs (20 atoms, 48 k-points, bands at 30 k-points): 13 to 38 s each on 16 vCPUs, summing to 75 s.", "Together these used 1.8 vCPU-hours."]}}